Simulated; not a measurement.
{"formula": "Li5YS4", "space_group": "Immm", "property": "orbital make-up of the electronic states", "method": {"name": "r²SCAN, with Löwdin's projections of the states", "program": "our DFT code", "known_error": "In our tests on 61 crystals, our DFT code and VASP agreed within 0.05 eV on a centre and 1 point on a share nine times in ten, but another choice of orbitals often changes a share by 10 to 60% of itself, and typically moves a centre by 0.1 eV, or by 0.3 for an early metal's d and 0.7 for a metal's p."}, "notes": ["Our DFT code projects the states on free atoms' orbitals, made orthogonal by Löwdin's method, and our own script averages over energy, so counts and shares are approximate.", "A shell's centre is the mean energy of the middle 80% of its filled states, over all its element's atoms, and its marks are the means around their 10% and 90% points. Its count includes its share of the bonds, so a formally empty shell has one too.", "Energies are from the valence-band top, and states are counted down to −17 eV. A shell may have gaps between its marks, so its centre is a mean and needn't be a level. Weight in a distant band can pull a mark far out, and the centre too.", "The shares of the highest filled and the lowest empty state are means over any states that are degenerate with them. Those within 0.3 eV can differ, since a flatter band nearby can outweigh that state.", "The rest of the states lies in shells that aren't named, such as most elements' outer s, or in no orbital, as between the atoms. Most metals' empty p shells aren't projected on, so their neighbours' counts and shares take in part of that weight.", "The d shell of Y is wide enough to take in part of the neighbours' states, so its weight in the filled states can be too high.", "The remaining notes are on the crystal's structure and ground state.", "The gap in r²SCAN is typically 20 to 30% too narrow, by our tests."], "structure": {"cell": {"a": 3.898, "b": 7.082, "c": 13.389}, "sites": [["Li", "2a", 0, 0, 0], ["Li", "8l", 0, 0.2126, 0.3214], ["Y", "2d", 0.5, 0, 0.5], ["S", "4h", 0, 0.2643, 0.5], ["S", "4j", 0.5, 0, 0.2909]], "relaxed_in": "r²SCAN", "starting_structure": "a calculated one from the Alexandria database"}, "values": {"filled_shells": {"Y 4d": {"electrons_per_atom": 1.9, "centre_eV": null, "lower_mark_eV": null, "upper_mark_eV": -1.3}, "S 3p": {"electrons_per_atom": 5.2, "centre_eV": -1.82, "lower_mark_eV": -3.0, "upper_mark_eV": -0.8}}, "shares_within_0.3_eV_of_the_valence_band_top_percent": {"S 3p": 95, "Y 4d": 2, "the rest": 3}, "shares_within_0.3_eV_of_the_conduction_band_bottom_percent": {"Y 4d": 70, "S 3p": 9, "the rest": 20}, "shares_of_the_highest_filled_state_percent": {"S 3p": 98, "the rest": 2}, "shares_of_the_lowest_empty_state_percent": {"Y 4d": 80, "S 3p": 9, "the rest": 11}}, "ground_state": {"method": "r²SCAN", "program": "our DFT code", "energy_above_hull_meV_per_atom": 44, "magnetic_order": "none"}, "notes_on_the_results": {"notes": ["Part of Y 4d lies far down, among the s bands, which pull its lower mark down to −11.5 eV, and can pull its centre too, which comes out at −3.25 eV, so neither is given as a value."]}, "run_times": {"this_property": ["Our DFT code, r²SCAN single point with density of states (10 atoms, 7×7×7 k-mesh, 15×15×15 k-mesh for the density of states): 23 s on 16 vCPUs (Intel Xeon)."]}}